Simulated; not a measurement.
{"formula": "Li6Rh2O7", "space_group": "P-1", "property": "relaxed structure and formation energy", "method": {"name": "r²SCAN", "program": "dft", "known_error": "On oxides and halides in our tests, it missed measured formation enthalpies by 0.07 eV per atom and volumes by 1% on average. Its competing phases and elements may have used any of our builds. Put on one zero, their energies agreed within 0.13 meV per atom in nine of ten, but about one magnetic run in fifty ended in another state."}, "notes": ["A learned potential took the relaxation's first steps, and DFT finished it. No distortion of lower symmetry was looked for, except any that an order of spins or orbitals brings, so the crystal may be unstable against one.", "The hull is built from a list of measured and predicted phases of these elements, in the same method. Most of those were relaxed by a learned potential and then loosely by DFT, which in a few left the potential's cell as it was.", "In our tests the cohesive energies of 22 transition metals missed by 0.4 eV per atom on average, and a compound carries its elements' errors in proportion.", "A label such as Li1 counts that element's sites, in the structure's order.", "The formation energy is relative to bcc Li, fcc Rh and O₂ molecules.", "Our list of phases has no other structure of this formula, so none was compared.", "The calculation leaves out spin–orbit coupling, which is strong on Rh, and can change or remove the moments, and with them the order and any gap.", "r²SCAN can choose the wrong magnetic order, or give one to a crystal that really has none."], "caution": "Some of these results are doubtful; see the notes after them.", "values": {"formation_energy_eV_per_atom": -1.642, "energy_above_hull_meV_per_atom": 23, "cohesive_energy_eV_per_atom": 4.32, "band_gap_eV": 0.13, "gap_is_direct": true, "least_direct_gap_eV": 0.13, "density_g_per_cm3": 4.26, "volume_Å3_per_atom": 9.35, "magnetic_order": "ferromagnetic", "kind_of_order_is_decided_in_this_method": false, "net_moment_μB_per_formula_unit": 2.0, "dimensions_of_bonding": 3, "is_polar": false, "nearest_neighbours_Å": {"Li–O": 1.9, "Rh–O": 1.91}, "neighbours": {"Li1 and Li3": "5 O at 1.90 to 2.28 Å [LiO₅ square pyramid]", "Li2": "5 O (4 at 1.90 to 2.07 and 1 at 2.33 Å) [LiO₅ square pyramid]", "Rh": "6 O at 1.91 to 2.08 Å [RhO₆ octahedron, angles 83 to 94°]", "O1": "2 Rh at 1.91 Å (180° apart) and 4 Li (2 at 2.28 and 2 at 2.33 Å)", "O2": "5 Li at 1.90 to 2.05 Å and 1 Rh at 1.99 Å", "O3": "4 Li (2 at 1.96 and 2 at 2.10 Å) and 2 Rh at 2.01 and 2.03 Å", "O4": "2 Rh at 2.01 and 2.08 Å and 4 Li (1 at 2.01, 2 at 2.07 and 1 at 2.20 Å)"}, "shortest_distances_of_other_pairs_Å": {"Li–Li": 2.56, "Li–Rh": 2.76, "Rh–Rh": 2.99}, "lowest_mixture_of_other_formulas": [{"formula": "Li2RhO3", "space_group": "C2/m", "share_of_atoms": 0.8, "formation_energy_eV_per_atom": -1.586, "structure_is_from": "the Materials Project"}, {"formula": "Li2O", "space_group": "Fm-3m", "share_of_atoms": 0.2, "formation_energy_eV_per_atom": -1.982, "structure_is_from": "the Materials Project"}], "energy_above_that_mixture_meV_per_atom": 23}, "structure": {"cell": {"a": 5.02, "b": 5.113, "c": 5.857, "alpha": 73.42, "beta": 88.79, "gamma": 76.95}, "sites": [["Li", "2i", 0.1434, 0.2928, 0.1755], ["Li", "2i", 0.1463, 0.3109, 0.6759], ["Li", "2i", 0.4172, 0.7272, 0.5586], ["Rh", "2i", 0.3597, 0.7615, 0.0645], ["O", "1a", 0, 0, 0], ["O", "2i", 0.2369, 0.5319, 0.3649], ["O", "2i", 0.2732, 0.5076, 0.8791], ["O", "2i", 0.4951, -0.0034, 0.2385]], "relaxed_in": "r²SCAN", "before_relaxation": {"source": "a calculated one from the Open Quantum Materials Database", "space_group": "P-1", "cell": {"a": 5.047, "b": 5.084, "c": 5.835, "alpha": 73.2, "beta": 89.18, "gamma": 79.13}, "sites": [["Li", "2i", 0.1357, 0.2785, 0.1734], ["Li", "2i", 0.1391, 0.2962, 0.6839], ["Li", "2i", 0.4208, 0.7313, 0.56], ["Rh", "2i", 0.3639, 0.7571, 0.0666], ["O", "1a", 0, 0, 0], ["O", "2i", 0.2359, 0.5258, 0.368], ["O", "2i", 0.2721, 0.5075, 0.8764], ["O", "2i", 0.4964, 0.0003, 0.2452]]}}, "notes_on_the_results": {"notes": ["Through its 5 O, Li1 shares edges with 4 Li and 4 Rh, and corners with 8 Li (Li–O–Li 97 to 180°) and 1 Rh. Through their 5 O, Li2 and Li3 each share edges with 5 Li and 3 Rh, and corners with 7 Li (Li–O–Li 97 to 180°) and 2 Rh. Through its 6 O, Rh shares edges with 10 Li and 2 Rh, and corners with 5 Li and 1 Rh (Rh–O–Rh 180°).", "The magnetic order is undecided, since the lowest states are too close to rank with confidence.", "The band gap is direct, at the zone-boundary point k = (0, 0, 0.5). Both edges of the gap belong to the minority spin. The conduction bands are as low at Γ, to within 0.01 eV. Here k is in the reciprocal axes of the conventional cell.", "Without a U, the gap in r²SCAN of a compound with moments on an open d shell can be several times too narrow."]}, "run_times": {"relaxation_and_ground_state": ["The learned potential PET-MAD, first guess at the structure, which DFT may not use (15 atoms): 14 s on 4 vCPUs (AMD EPYC).", "r²SCAN single point, 2 runs (15 atoms): 10 s (100 k-points, light settings) and 16 s (72 k-points, spin-polarised) on 4 vCPUs (Intel Xeon).", "r²SCAN single point, 28 runs (spin-polarised): from 3 s (15 atoms, 96 k-points, light settings) to 35 s (30 atoms, 160 k-points) on 16 vCPUs, summing to 4.9 min.", "r²SCAN relaxation, 6 runs (spin-polarised): from 30 s (30 atoms, 144 k-points, 9 steps) to 90 s (30 atoms, 168 k-points, 9 steps) on 16 vCPUs, summing to 6.0 min.", "r²SCAN single point with band energies, 3 runs (15 atoms, 320 k-points, spin-polarised): from 9 s (bands at 30 k-points) to 13 s (bands at 482 k-points) on 16 vCPUs (AMD EPYC), summing to 31 s.", "Together these used 3.1 vCPU-hours."]}}